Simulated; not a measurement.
{"film": "amorphous In–Ga–Zn oxide (In:Ga:Zn = 1:3:2)", "defect": "an oxygen vacancy", "method": "Plane-wave PAW DFT in VASP 6.6.1, with the potentials In_d, Ga_d_GW, Zn, O and H, at 450 eV, in a periodic amorphous cell of about 72 metal atoms, made self-consistent at the one k-point (¼, ¼, ¼). Each run begins with a rough one in PBEsol, which in a charged cell gives a BRMIX warning, as it starts from neutral atoms. Every run is a single point at a structure that r²SCAN relaxed in our DFT code, in a cell that a learned potential had quenched. A defect's structure is a minimum from a search about one site. It needn't be the lowest there, nor its charge the stable one. The cell has one defect for about 100 O, and a uniform background cancels any charge. Its O are matched to the perfect film's by the least movement, which also names any vacant site, and a distance from the defect is from the nearest of that site and its H. r²SCAN and LAK are meta-GGAs, and HSE06 is a screened hybrid. A hyperfine coupling, as ESR or ENDOR sees it, is between the cell's one unpaired electron and a nucleus, with the atoms at rest, scalar relativity and no spin–orbit coupling. It has an isotropic (Fermi contact) part and a dipolar one, and its principal values include both. The core's polarisation is included for O, and left out for the metals. The nuclear g-factors are 5.586 for ¹H, −0.758 for ¹⁷O, 1.231 for ¹¹⁵In, 1.344 for ⁶⁹Ga and 0.350 for ⁶⁷Zn, from PySCF's table. An atom's spin is that within its own sphere, so the atoms' spins add up to less than one, and H's small sphere holds only about 37% of a neutral H atom's. The spread is the share of the atoms over which the spin lies, by the participation ratio of their spins' sizes. The pattern's standard deviation is that in field of all the ESR lines together, resolved splittings included, from the couplings of all the cell's In, Ga and H, taken as those isotopes, over all directions, at a g of 2 and in a much greater field. It isn't one line's width, and where one nucleus gives most of it, ESR may see separate lines. In, Ga and Zn count as bonded to O within 2.65, 2.35 and 2.5 Å, and to H within 2.45, 2.2 and 2.25, and H to O within 1.3.", "film's_making": "The film is modelled by 8 cubic, periodic and stoichiometric cells of 168 atoms, with no surface and no hydrogen of their own. A learned potential cooled each from a melt, at 10 K/ps from 1,900 to 700 K, at no pressure. r²SCAN relaxed the cells to zero pressure, though a cube keeps a shear stress of about 1 GPa, and aged them: it put a vacancy (neutral, and +2) or a proton at each O, or a hydride beside each metal atom, relaxed, undid that and relaxed again, and kept any form that was over 0.04 eV lower with no O–O or metal–metal bond. A wider search can still find lower ones. A sputtered or ALD film isn't made so, and its structure may differ.", "known_errors": "Such a form is almost never the stable one, and many sites have none. Of about 2,100, 99% lay over the mean of the two neighbouring charges in HSE06, and a neutral H atom by 1.7 to 3.2 eV. In eight small radicals in r²SCAN, each element's largest principal values were on average within 3% of those of PySCF with all electrons. In another, whose spin lies in a p orbital of O, r²SCAN's isotropic part there was 50% too large, and HSE06's 4%. At a Zn with spin in its d shell, the core's term that is left out can exceed the isotropic coupling. In six defects' cells in r²SCAN, four k-points moved the largest isotropic coupling by at most 3%, though in three the gap closed, so a larger cell, which wasn't tried, might not hold the electron so. LAK's and HSE06's values are at r²SCAN's structure, and would differ at their own. No second code has repeated a film.", "lab_check": "Against the largest principal values at ten nuclei, of interstitial Zn in ZnSe, H in CaF₂, muonium in MgO and the radicals ZnH, GaO and InO, HSE06's median miss was 5%, with eight within 30%, which passes our bars of 15% and three quarters. r²SCAN's was 5%, and LAK's 6%. But the only Ga and In among them, in GaO and InO, were 46 and 68% too small in HSE06, 30 and 44% in r²SCAN, and 10 and 12% in LAK. We found no measured coupling of a vacancy, or in a film.", "series": "Hyperfine couplings: oxygen vacancies in amorphous In–Ga–Zn oxide (In:Ga:Zn = 1:3:2)", "cell": {"name": "cell 3, site 72", "atoms_with_no_defect": "In12 Ga36 Zn24 O96", "side_Å": 12.78, "film's_density_g/cm³": 5.48}, "charge": "+1", "metals_about_the_vacant_site_in_the_perfect_film": "In3Ga", "atoms_within_4_Å_of_the_defect_or_described_below,_by_their_numbers_in_this_cell,_xyz_in_Å": "the vacant site: 0.00 0.00 0.00; Ga 15: -0.48 -1.66 -0.35; In 3: -0.19 1.06 2.16; In 8: -2.04 1.00 -1.03; O 74: -0.10 1.87 -1.71; O 156: 2.28 -1.01 -0.60; In 2: 1.63 0.42 -1.96; O 143: -1.69 1.79 0.89; O 80: -2.21 -1.18 -0.85; O 154: -0.94 -2.18 1.40; Zn 55: 2.53 -1.05 1.32; O 93: 1.53 -0.10 2.69; O 84: 0.29 -0.81 -3.05; O 98: 1.10 2.65 1.40; Zn 58: 1.10 3.21 -0.46; O 105: -0.15 -3.19 -1.28; O 90: 2.60 2.35 -1.38; Zn 52: 0.46 -2.76 2.66; O 131: 1.89 -3.19 1.42", "electrons": "one more than O²⁻, OH⁻, H⁻ and H₂ need", "spin's_spread": {"r²SCAN": 0.043, "LAK": 0.041, "HSE06": 0.038}, "atom_with_the_most_spin_in_its_sphere": {"r²SCAN": "Ga 15", "LAK": "Ga 15", "HSE06": "Ga 15"}, "nuclei,_which_are_any_H_and_the_atoms_with_the_most_spin_or_contact_density": [{"nucleus": "⁶⁹Ga of atom 15", "neighbours": "O at 1.82, 1.87 and 1.88 Å; nearest metal Zn at 2.92 Å", "from_the_defect_Å": 1.76, "in_the_perfect_film": "O at 1.81, 1.84, 1.85 and 1.87 Å; nearest metal Zn at 2.94 Å", "moved_from_there_Å": 0.21, "spin_in_s,_p_and_d": {"r²SCAN": "0.100 0.100 0.003", "LAK": "0.106 0.102 0.001", "HSE06": "0.103 0.101 0.005"}, "isotropic_coupling_MHz": {"r²SCAN": 1948, "LAK": 2076, "HSE06": 1971}, "principal_values_MHz": {"r²SCAN": [1884, 1886, 2074], "LAK": [2006, 2008, 2214], "HSE06": [1905, 1907, 2101]}}, {"nucleus": "¹⁷O of atom 154", "neighbours_(and_how_many_O_each_metal_has)": "Ga at 1.88 Å (3 O), Ga at 1.88 Å (4 O), Zn at 1.96 Å (4 O)", "from_the_defect_Å": 2.75, "in_the_perfect_film": "Ga at 1.85 Å (4 O), Ga at 1.86 Å (4 O), Zn at 1.98 Å (4 O)", "moved_from_there_Å": 0.2, "spin_in_s,_p_and_d": {"r²SCAN": "0.008 0.045 0.000", "LAK": "0.008 0.050 0.000", "HSE06": "0.008 0.043 0.000"}, "isotropic_coupling_MHz": {"r²SCAN": -71.7, "LAK": -72.4, "HSE06": -72.6}, "principal_values_MHz": {"r²SCAN": [-62.3, -62.7, -90.1], "LAK": [-63.0, -63.2, -91.2], "HSE06": [-63.1, -63.7, -90.9]}}, {"nucleus": "¹⁷O of atom 80", "neighbours_(and_how_many_O_each_metal_has)": "Ga at 1.85 Å (4 O), Ga at 1.87 Å (3 O), In at 2.19 Å (5 O)", "from_the_defect_Å": 2.65, "in_the_perfect_film": "Ga at 1.83 Å (4 O), Ga at 1.87 Å (4 O), In at 2.30 Å (6 O)", "moved_from_there_Å": 0.25, "spin_in_s,_p_and_d": {"r²SCAN": "0.007 0.042 0.000", "LAK": "0.007 0.045 0.000", "HSE06": "0.008 0.042 0.000"}, "isotropic_coupling_MHz": {"r²SCAN": -62.9, "LAK": -63.9, "HSE06": -66.4}, "principal_values_MHz": {"r²SCAN": [-54.2, -54.2, -80.3], "LAK": [-55.3, -55.4, -81.1], "HSE06": [-57.3, -57.5, -84.4]}}, {"nucleus": "¹¹⁵In of atom 3", "neighbours": "O at 2.10, 2.14, 2.15, 2.18 and 2.19 Å; nearest metal Ga at 3.01 Å", "from_the_defect_Å": 2.41, "in_the_perfect_film": "O at 2.12, 2.19, 2.19, 2.22, 2.24 and 2.25 Å; nearest metal Ga at 3.05 Å", "moved_from_there_Å": 0.22, "spin_in_s,_p_and_d": {"r²SCAN": "0.009 0.006 0.003", "LAK": "0.007 0.005 0.003", "HSE06": "0.010 0.007 0.003"}, "isotropic_coupling_MHz": {"r²SCAN": 272, "LAK": 192, "HSE06": 266}, "principal_values_MHz": {"r²SCAN": [263, 263, 291], "LAK": [182, 183, 210], "HSE06": [256, 256, 286]}}, {"nucleus": "¹¹⁵In of atom 8", "neighbours": "O at 2.09, 2.10, 2.16, 2.19 and 2.23 Å; nearest metal Ga at 3.16 Å", "from_the_defect_Å": 2.49, "in_the_perfect_film": "O at 2.10, 2.17, 2.18, 2.23, 2.30 and 2.34 Å; nearest metal Ga at 3.06 Å", "moved_from_there_Å": 0.16, "spin_in_s,_p_and_d": {"r²SCAN": "0.003 0.001 0.002", "LAK": "0.002 0.000 0.002", "HSE06": "0.004 0.001 0.002"}, "isotropic_coupling_MHz": {"r²SCAN": 112, "LAK": 70, "HSE06": 125}, "principal_values_MHz": {"r²SCAN": [108, 108, 119], "LAK": [66, 67, 77], "HSE06": [120, 120, 134]}}, {"nucleus": "¹¹⁵In of atom 2", "neighbours": "O at 2.08, 2.09, 2.13, 2.24 and 2.27 Å; nearest metal Ga at 2.99 Å", "from_the_defect_Å": 2.59, "in_the_perfect_film": "O at 2.09, 2.12, 2.16, 2.21, 2.31 and 2.41 Å; nearest metal Ga at 3.07 Å", "moved_from_there_Å": 0.18, "spin_in_s,_p_and_d": {"r²SCAN": "0.004 0.000 0.001", "LAK": "0.003 -0.001 0.001", "HSE06": "0.005 0.001 0.001"}, "isotropic_coupling_MHz": {"r²SCAN": 119, "LAK": 76, "HSE06": 127}, "principal_values_MHz": {"r²SCAN": [115, 116, 126], "LAK": [72, 73, 83], "HSE06": [123, 123, 136]}}], "ESR_pattern's_standard_deviation_mT": {"whole": {"r²SCAN": 84.7, "LAK": 86.1, "HSE06": 85.6}, "without_the_nucleus_that_adds_most": {"r²SCAN": 33.2, "LAK": 23.0, "HSE06": 33.3}}, "run_times": ["r²SCAN single point with spin, and hyperfine couplings, in VASP (167 atoms): 3,120 s on 16 vCPUs (AMD EPYC).", "LAK single point with spin, and hyperfine couplings, in VASP (167 atoms): 2,106 s on 16 vCPUs (AMD EPYC).", "HSE06 single point with spin, and hyperfine couplings, in VASP (167 atoms): 4,260 s on 32 vCPUs (AMD EPYC)."]}